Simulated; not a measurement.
{"material": "TiAl on 6H-SiC(000-1)", "family": "contacts to silicon carbide", "design": {"semiconductor": "6H-SiC", "face": "(000-1)", "contact": "TiAl"}, "name": "TiAl on 6H-SiC(000-1)", "semiconductor": "6H-SiC", "semiconductor_face": "(000-1)", "contact": "TiAl", "contact_structure": "L1₀", "contact_space_group": "P4/mmm", "spin": "none, so any magnetic order is left out", "terminating_element": null, "segregated_element": null, "method": "Periodic cells of alternating semiconductor and contact, each with two interfaces and its own orientation of the contact, which takes the strain. The learned potential PET-MAD chose each cell's endings and arrangement. Our DFT code then relaxed all but the semiconductor's middle in r²SCAN (PAW, 480 eV). A barrier joins r²SCAN's Fermi level to the bulk's HSE06 band edges through the electrostatic potential in that middle, with spin–orbit coupling in the valence edge. It is the named face's, and the interface energy is the mean of that face's and the opposite one's. The interface energy is against the bulk semiconductor and the strained contact, whose strain energy is the learned potential's, at the chemical potentials given, which are in the middle of any range that is left free, and against the pure element for any added atoms. That with no reservoir has each cell at the potentials that favour it least, of those that the two crystals allow. A relaxation has settled once its forces are under 0.12 eV/Å and the next step promises under 0.03 eV, or once they are under 0.35 eV/Å and two steps have gained under 0.03 eV.", "check_against_measurements": {"summary": "This method failed its comparison with measurements on such contacts. Against 8 published barriers of cleanly laid or reacted contacts on bare 6H-SiC, it was 0.39 eV off (root mean square), and 0.18 eV too high on average. Seven more, on oxygen-covered 3C-SiC, were 0.71 eV too low. Over all 15, the difference between two contacts was 0.51 eV off, which is worse than the 0.41 eV of predicting none, and had the right sign in only 12 of 23 pairs that differ by 0.2 eV or more. Most compounds, and interface energies, are unchecked. The calculated gaps are 0.11 to 0.14 eV under the measured ones in Hara's thesis (Kyoto University). So these values are this method's, and aren't known to be a real contact's.", "properties": {}}, "notes": ["on this polar face the barrier is rough, as the potential's slope in the semiconductor's middle is followed in a straight line to the face", "every interface is clean and at 0 K; the search lets the outer 3 to 4 Å of each crystal mix, which for a reactive metal can take up most or all of the contact, as that may be only 11 Å thick", "the search is short and can miss the lowest arrangement, and the barriers have no image lowering or band bending", "the k-mesh is shifted to leave out the zone's centre, so states at a band's very edge aren't sampled; a negative barrier means that the Fermi level lies in the band, and its size is rough", "VASP supplied the band edges' small steps from the k-mesh to the true extrema, and the spin–orbit shift", "the search could add or remove outer atoms, so the element that meets the contact needn't be the one that usually ends this face"], "electron_barrier_eV": 0.47, "hole_barrier_eV": 2.44, "hse06_band_gap_eV": 2.91, "interface_energy_J_per_m2": 0.69, "interface_energy_with_no_reservoir_J_per_m2": 1.08, "values_are": "means over the cells", "cells_without_a_result": 0, "barrier_standard_error_eV": 0.19, "barrier_standard_error_is": "from the 0.27 eV by which such a contact's cells usually scatter", "chemical_potentials_against_the_elements_eV": {"Si": -0.36, "C": -0.36, "Ti": -0.45, "Al": -0.45}, "cells": [{"contact_face": "(001)", "contact_strains_percent": [-1.5, -5.2], "area_angstrom2": 73.8, "formula": "C81Al30Si81Ti38", "electron_barrier_eV": 0.49, "hole_barrier_eV": 2.42, "interface_energy_J_per_m2": 0.71, "rough_electron_barrier_at_the_opposite_face_eV": 0.74, "k_mesh": [6, 2, 1], "largest_force_eV_per_angstrom": 0.064, "relaxation_settled": true, "thickest_mixed_layer_angstrom": 0.0, "contact_atoms": 68, "contact_atoms_over_3.6_angstrom_from_the_semiconductors": 50, "structure_from_the_learned_potential": {"lattice_angstrom": [[4.615, 2.664, 0.0], [-9.23, 10.658, 0.0], [0.744, -2.958, 37.178]], "species": ["Al", "Al", "Al", "Al", "Al", "Al", "Al", "Al", "Al", "Al", "Ti", "Ti", "Ti", "Ti", "Ti", "Ti", "Ti", "Ti", "Ti", "Si", "Si", "Si", "Si", "Si", "Si", "Si", "Si", "Si", "C", "C", "C", "C", "C", "C", "C", "C", "C", "Si", "Si", "Si", "Si", "Si", "Si", "Si", "Si", "Si", "C", "C", "C", "C", "C", "C", "C", "C", "C", "Si", "Si", "Si", "Si", "Si", "Si", "Si", "Si", "Si", "C", "C", "C", "C", "C", "C", "C", "C", "C", "Si", "Si", "Si", "Si", "Si", "Si", "Si", "Si", "Si", "C", "C", "C", "C", "C", "C", "C", "C", "C", "Si", "Si", "Si", "Si", "Si", "Si", "Si", "Si", "Si", "C", "C", "C", "C", "C", "C", "C", "C", "C", "Si", "Si", "Si", "Si", "Si", "Si", "Si", "Si", "Si", "C", "C", "C", "C", "C", "C", "C", "C", "C", "Si", "Si", "Si", "Si", "Si", "Si", "Si", "Si", "Si", "C", "C", "C", "C", "C", "C", "C", "C", "C", "Si", "Si", "Si", "Si", "Si", "Si", "Si", "Si", "Si", "C", "C", "C", "C", "C", "C", "C", "C", "C", "Si", "Si", "Si", "Si", "Si", "Si", "Si", "Si", "Si", "C", "C", "C", "C", "C", "C", "C", "C", "C", "Ti", "Ti", "Ti", "Ti", "Ti", "Ti", "Ti", "Ti", "Ti", "Al", "Al", "Al", "Al", "Al", "Al", "Al", "Al", "Al", "Al", "Ti", "Ti", "Ti", "Ti", "Ti", "Ti", "Ti", "Ti", "Ti", "Ti", "Al", "Al", "Al", "Al", "Al", "Al", "Al", "Al", "Al", "Al", "Ti", "Ti", "Ti", "Ti", "Ti", "Ti", "Ti", "Ti", "Ti", "Ti"], "cartesian_positions_angstrom": [[-4.91, 9.426, -14.556], [-3.527, 7.031, -14.556], [-6.303, 11.8, -14.554], [-2.166, 4.636, -14.553], [-8.671, 10.496, -14.547], [0.134, 5.908, -14.545], [-2.661, 10.75, -14.543], [-1.258, 8.323, -14.542], [-0.814, 2.24, -14.536], [1.529, 3.514, -14.536], [-3.072, 8.89, -12.365], [-4.564, 11.474, -12.354], [-1.579, 6.305, -12.354], [3.156, 3.427, -12.309], [-0.072, 3.689, -12.309], [1.605, 6.105, -12.258], [1.472, 1.005, -12.258], [-4.594, 6.181, -12.207], [-6.176, 8.918, -12.207], [-7.71, 9.784, -10.351], [0.002, 7.086, -10.351], [-0.021, 1.799, -10.348], [1.545, 4.416, -10.348], [-1.545, 9.768, -10.344], [-6.143, 12.418, -10.346], [-1.55, 4.463, -10.346], [-4.602, 9.772, -10.345], [-3.071, 7.122, -10.345], [-6.157, 8.893, -9.767], [1.527, 0.905, -9.766], [-4.61, 6.214, -9.766], [1.544, 6.204, -9.765], [-0.013, 3.569, -9.76], [3.081, 3.54, -9.759], [-4.611, 11.542, -9.753], [-1.544, 6.228, -9.754], [-3.076, 8.886, -9.749], [-6.155, 8.886, -7.867], [-4.613, 6.217, -7.867], [1.534, 0.894, -7.865], [1.541, 6.214, -7.864], [-0.004, 3.559, -7.86], [3.078, 3.549, -7.86], [-4.614, 11.546, -7.856], [-1.54, 6.221, -7.856], [-3.076, 8.884, -7.853], [-4.617, 7.994, -7.259], [-3.076, 5.327, -7.257], [-6.156, 10.662, -7.259], [-1.537, 2.662, -7.257], [1.536, 2.668, -7.258], [-0.0, 5.333, -7.255], [-9.229, 10.658, -7.255], [-1.537, 7.996, -7.254], [-3.075, 10.66, -7.255], [-6.154, 10.658, -5.348], [-4.614, 7.993, -5.349], [-3.074, 10.659, -5.346], [-3.076, 5.329, -5.347], [-1.537, 7.995, -5.346], [-1.538, 2.664, -5.347], [0.002, 5.33, -5.346], [0.002, -0.0, -5.346], [1.538, 2.667, -5.348], [1.538, 0.89, -4.726], [-6.152, 8.882, -4.726], [-4.615, 11.545, -4.726], [-4.614, 6.217, -4.726], [-3.076, 8.882, -4.726], [1.54, 6.217, -4.726], [-1.537, 6.218, -4.726], [3.078, 3.552, -4.726], [-0.0, 3.553, -4.726], [1.538, 0.888, -2.831], [-6.153, 8.882, -2.831], [-4.615, 11.546, -2.831], [-4.615, 6.217, -2.831], [-3.077, 8.882, -2.831], [1.538, 6.217, -2.831], [-1.538, 6.217, -2.831], [3.077, 3.553, -2.831], [0.0, 3.553, -2.831], [0.0, 1.776, -2.204], [-7.692, 9.77, -2.204], [-6.153, 12.434, -2.204], [-1.538, 9.77, -2.204], [-4.615, 9.77, -2.204], [0.0, 7.105, -2.204], [-3.077, 7.105, -2.204], [1.538, 4.441, -2.204], [-1.538, 4.441, -2.204], [0.0, 1.776, -0.317], [-7.692, 9.77, -0.317], [-6.153, 12.434, -0.317], [-1.538, 9.77, -0.317], [-4.615, 9.77, -0.317], [0.0, 7.105, -0.317], [-3.077, 7.105, -0.317], [1.538, 4.441, -0.317], [-1.538, 4.441, -0.317], [-6.153, 10.658, 0.307], [-4.615, 7.993, 0.307], [-3.077, 10.658, 0.307], [-3.077, 5.329, 0.307], [-1.538, 7.993, 0.307], [-1.538, 2.664, 0.307], [0.0, 5.329, 0.307], [0.0, 0.0, 0.307], [1.538, 2.664, 0.307], [-6.153, 10.658, 2.2], [-4.615, 7.993, 2.2], [-3.077, 10.658, 2.2], [-3.077, 5.329, 2.2], [-1.538, 7.993, 2.2], [-1.538, 2.664, 2.2], [0.0, 5.329, 2.2], [0.0, 0.0, 2.2], [1.538, 2.664, 2.2], [0.0, 1.776, 2.831], [-7.692, 9.77, 2.831], [-6.153, 12.434, 2.831], [-1.538, 9.77, 2.831], [-4.615, 9.77, 2.831], [0.0, 7.105, 2.831], [-3.077, 7.105, 2.831], [1.538, 4.441, 2.831], [-1.538, 4.441, 2.831], [0.0, 1.774, 4.714], [-7.692, 9.768, 4.713], [-6.154, 12.432, 4.714], [-1.538, 9.769, 4.712], [-4.615, 9.769, 4.712], [0.001, 7.103, 4.712], [-3.077, 7.104, 4.712], [1.539, 4.437, 4.713], [-1.538, 4.438, 4.713], [1.538, 0.886, 5.35], [-6.153, 8.88, 5.349], [-4.615, 11.545, 5.349], [-4.615, 6.215, 5.347], [-3.077, 8.88, 5.347], [1.539, 6.214, 5.349], [-1.538, 6.215, 5.347], [3.077, 3.55, 5.351], [-0.0, 3.55, 5.349], [-3.077, 8.88, 7.218], [-1.537, 6.215, 7.218], [-4.616, 6.214, 7.216], [-6.156, 8.881, 7.219], [-3.076, 3.547, 7.22], [0.001, 3.55, 7.222], [-4.615, 11.545, 7.222], [3.078, 3.548, 7.224], [1.538, 0.888, 7.224], [-4.615, 7.992, 7.848], [-3.076, 5.325, 7.848], [-1.54, 7.99, 7.851], [-1.536, 2.661, 7.856], [-0.001, 5.326, 7.854], [-3.078, 10.655, 7.854], [-6.153, 10.657, 7.855], [1.538, 2.664, 7.86], [-9.228, 10.655, 7.859], [-4.628, 7.987, 9.717], [-3.085, 5.315, 9.717], [-1.524, 7.997, 9.724], [-1.534, 2.648, 9.73], [0.01, 5.336, 9.729], [-6.162, 10.663, 9.73], [-3.061, 10.656, 9.729], [1.538, 2.675, 9.736], [-9.217, 10.646, 9.736], [-4.617, 6.213, 10.389], [-3.077, 3.552, 10.396], [-6.151, 8.876, 10.396], [3.08, 3.556, 10.408], [-7.684, 11.542, 10.408], [-1.535, 6.212, 10.405], [-3.075, 8.88, 10.405], [0.006, 3.548, 10.412], [-4.613, 11.547, 10.412], [-3.061, 7.109, 11.784], [-4.62, 9.809, 11.818], [-1.503, 4.409, 11.82], [3.029, 1.88, 11.913], [0.069, 1.674, 11.916], [1.481, 4.542, 11.989], [-7.63, 9.662, 11.99], [-0.017, 7.142, 12.01], [-1.512, 9.729, 12.01], [-1.881, 7.79, 14.116], [-3.288, 10.243, 14.134], [-0.459, 5.346, 14.135], [-4.22, 6.442, 14.127], [-2.826, 4.045, 14.148], [-5.601, 8.846, 14.146], [-4.67, 12.659, 14.165], [0.941, 2.943, 14.167], [-1.436, 1.692, 14.174], [-6.944, 11.227, 14.174], [-7.447, 9.421, 16.263], [0.4, 1.169, 16.297], [-0.98, 3.552, 16.298], [-2.356, 5.927, 16.267], [-3.73, 8.305, 16.265], [-5.1, 10.685, 16.295], [2.757, 2.415, 16.298], [1.366, 4.818, 16.267], [-0.037, 7.236, 16.237], [-6.052, 6.996, 16.238], [-3.271, 10.18, 18.389], [-4.654, 12.58, 18.402], [-1.426, 1.661, 18.405], [-2.814, 4.061, 18.394], [-4.196, 6.452, 18.385], [-5.579, 8.845, 18.389], [-6.963, 11.245, 18.402], [0.881, 2.992, 18.405], [-0.505, 5.393, 18.394], [-1.889, 7.785, 18.385], [-7.405, 9.343, 20.506], [0.444, 1.079, 20.519], [-0.948, 3.498, 20.524], [-2.347, 5.923, 20.528], [-3.747, 8.342, 20.522], [-5.142, 10.751, 20.515], [2.706, 2.49, 20.508], [1.33, 4.877, 20.502], [-0.042, 7.254, 20.506], [-6.029, 6.964, 20.496]]}, "structure_relaxed_in_r2scan": {"lattice_angstrom": [[4.615, 2.664, 0.0], [-9.23, 10.658, 0.0], [0.753, -2.971, 37.024]], "species": ["Al", "Al", "Al", "Al", "Al", "Al", "Al", "Al", "Al", "Al", "Ti", "Ti", "Ti", "Ti", "Ti", "Ti", "Ti", "Ti", "Ti", "Si", "Si", "Si", "Si", "Si", "Si", "Si", "Si", "Si", "C", "C", "C", "C", "C", "C", "C", "C", "C", "Si", "Si", "Si", "Si", "Si", "Si", "Si", "Si", "Si", "C", "C", "C", "C", "C", "C", "C", "C", "C", "Si", "Si", "Si", "Si", "Si", "Si", "Si", "Si", "Si", "C", "C", "C", "C", "C", "C", "C", "C", "C", "Si", "Si", "Si", "Si", "Si", "Si", "Si", "Si", "Si", "C", "C", "C", "C", "C", "C", "C", "C", "C", "Si", "Si", "Si", "Si", "Si", "Si", "Si", "Si", "Si", "C", "C", "C", "C", "C", "C", "C", "C", "C", "Si", "Si", "Si", "Si", "Si", "Si", "Si", "Si", "Si", "C", "C", "C", "C", "C", "C", "C", "C", "C", "Si", "Si", "Si", "Si", "Si", "Si", "Si", "Si", "Si", "C", "C", "C", "C", "C", "C", "C", "C", "C", "Si", "Si", "Si", "Si", "Si", "Si", "Si", "Si", "Si", "C", "C", "C", "C", "C", "C", "C", "C", "C", "Si", "Si", "Si", "Si", "Si", "Si", "Si", "Si", "Si", "C", "C", "C", "C", "C", "C", "C", "C", "C", "Ti", "Ti", "Ti", "Ti", "Ti", "Ti", "Ti", "Ti", "Ti", "Al", "Al", "Al", "Al", "Al", "Al", "Al", "Al", "Al", "Al", "Ti", "Ti", "Ti", "Ti", "Ti", "Ti", "Ti", "Ti", "Ti", "Ti", "Al", "Al", "Al", "Al", "Al", "Al", "Al", "Al", "Al", "Al", "Ti", "Ti", "Ti", "Ti", "Ti", "Ti", "Ti", "Ti", "Ti", "Ti"], "cartesian_positions_angstrom": [[-4.916, 9.427, -14.548], [-3.544, 7.049, -14.546], [-6.308, 11.797, -14.522], [-2.19, 4.657, -14.517], [-8.671, 10.498, -14.513], [0.125, 5.922, -14.512], [-2.665, 10.747, -14.538], [-1.27, 8.333, -14.536], [-0.826, 2.252, -14.501], [1.522, 3.519, -14.504], [-3.073, 8.889, -12.351], [-4.575, 11.485, -12.327], [-1.574, 6.29, -12.323], [3.144, 3.448, -12.276], [-0.058, 3.667, -12.272], [1.614, 6.1, -12.237], [1.476, 1.011, -12.236], [-4.573, 6.15, -12.219], [-6.184, 8.938, -12.218], [-7.718, 9.789, -10.375], [0.004, 7.071, -10.373], [-0.025, 1.805, -10.362], [1.55, 4.406, -10.362], [-1.548, 9.762, -10.388], [-6.135, 12.415, -10.365], [-1.547, 4.468, -10.364], [-4.594, 9.773, -10.375], [-3.065, 7.124, -10.374], [-6.156, 8.89, -9.775], [1.527, 0.906, -9.754], [-4.608, 6.21, -9.773], [1.549, 6.198, -9.752], [-0.012, 3.57, -9.738], [3.085, 3.535, -9.738], [-4.61, 11.537, -9.735], [-1.544, 6.227, -9.734], [-3.074, 8.884, -9.737], [-6.154, 8.884, -7.887], [-4.613, 6.216, -7.886], [1.535, 0.894, -7.874], [1.542, 6.212, -7.873], [-0.003, 3.559, -7.864], [3.08, 3.548, -7.864], [-4.612, 11.544, -7.863], [-1.539, 6.222, -7.863], [-3.075, 8.883, -7.866], [-4.616, 7.993, -7.254], [-3.077, 5.328, -7.249], [-6.156, 10.659, -7.25], [-1.537, 2.662, -7.242], [1.536, 2.668, -7.242], [0.0, 5.333, -7.241], [-9.227, 10.656, -7.242], [-1.536, 7.997, -7.245], [-3.073, 10.659, -7.245], [-6.154, 10.657, -5.355], [-4.616, 7.993, -5.357], [-3.074, 10.658, -5.353], [-3.077, 5.329, -5.354], [-1.537, 7.995, -5.353], [-1.538, 2.664, -5.35], [0.001, 5.331, -5.35], [0.002, -0.001, -5.351], [1.538, 2.665, -5.35], [1.539, 0.888, -4.717], [-6.152, 8.882, -4.718], [-4.614, 11.545, -4.718], [-4.614, 6.218, -4.718], [-3.077, 8.882, -4.719], [1.539, 6.218, -4.716], [-1.539, 6.218, -4.718], [3.078, 3.552, -4.716], [0.0, 3.554, -4.716], [1.538, 0.888, -2.831], [-6.153, 8.882, -2.831], [-4.615, 11.546, -2.831], [-4.615, 6.217, -2.831], [-3.077, 8.882, -2.831], [1.538, 6.217, -2.831], [-1.538, 6.217, -2.831], [3.077, 3.553, -2.831], [0.0, 3.553, -2.831], [0.0, 1.776, -2.204], [-7.692, 9.77, -2.204], [-6.153, 12.434, -2.204], [-1.538, 9.77, -2.204], [-4.615, 9.77, -2.204], [0.0, 7.105, -2.204], [-3.077, 7.105, -2.204], [1.538, 4.441, -2.204], [-1.538, 4.441, -2.204], [0.0, 1.776, -0.317], [-7.692, 9.77, -0.317], [-6.153, 12.434, -0.317], [-1.538, 9.77, -0.317], [-4.615, 9.77, -0.317], [0.0, 7.105, -0.317], [-3.077, 7.105, -0.317], [1.538, 4.441, -0.317], [-1.538, 4.441, -0.317], [-6.153, 10.658, 0.307], [-4.615, 7.993, 0.307], [-3.077, 10.658, 0.307], [-3.077, 5.329, 0.307], [-1.538, 7.993, 0.307], [-1.538, 2.664, 0.307], [0.0, 5.329, 0.307], [0.0, 0.0, 0.307], [1.538, 2.664, 0.307], [-6.153, 10.658, 2.2], [-4.615, 7.993, 2.2], [-3.077, 10.658, 2.2], [-3.077, 5.329, 2.2], [-1.538, 7.993, 2.2], [-1.538, 2.664, 2.2], [0.0, 5.329, 2.2], [0.0, 0.0, 2.2], [1.538, 2.664, 2.2], [0.0, 1.776, 2.831], [-7.692, 9.77, 2.831], [-6.153, 12.434, 2.831], [-1.538, 9.77, 2.831], [-4.615, 9.77, 2.831], [0.0, 7.105, 2.831], [-3.077, 7.105, 2.831], [1.538, 4.441, 2.831], [-1.538, 4.441, 2.831], [0.0, 1.776, 4.72], [-7.691, 9.77, 4.72], [-6.152, 12.434, 4.72], [-1.539, 9.769, 4.721], [-4.615, 9.77, 4.72], [0.001, 7.106, 4.721], [-3.076, 7.105, 4.72], [1.538, 4.441, 4.72], [-1.538, 4.442, 4.72], [1.54, 0.889, 5.347], [-6.152, 8.881, 5.349], [-4.614, 11.546, 5.348], [-4.614, 6.218, 5.35], [-3.078, 8.881, 5.349], [1.539, 6.217, 5.349], [-1.538, 6.218, 5.349], [3.077, 3.553, 5.348], [-0.0, 3.552, 5.348], [-3.076, 8.882, 7.24], [-1.538, 6.217, 7.239], [-4.614, 6.217, 7.24], [-6.152, 8.881, 7.239], [-3.076, 3.553, 7.239], [0.001, 3.554, 7.238], [-4.614, 11.546, 7.238], [3.078, 3.553, 7.237], [1.54, 0.888, 7.237], [-4.614, 7.993, 7.864], [-3.076, 5.329, 7.864], [-1.538, 7.993, 7.856], [-1.538, 2.666, 7.859], [0.001, 5.329, 7.856], [-3.076, 10.658, 7.856], [-6.152, 10.657, 7.859], [1.54, 2.664, 7.855], [-9.229, 10.659, 7.856], [-4.622, 7.992, 9.758], [-3.082, 5.323, 9.758], [-1.531, 7.997, 9.745], [-1.538, 2.658, 9.75], [0.004, 5.336, 9.745], [-6.158, 10.661, 9.75], [-3.068, 10.657, 9.746], [1.538, 2.672, 9.745], [-9.224, 10.654, 9.745], [-4.62, 6.214, 10.393], [-3.081, 3.553, 10.389], [-6.154, 8.877, 10.389], [3.076, 3.559, 10.382], [-7.686, 11.542, 10.382], [-1.53, 6.219, 10.385], [-3.071, 8.887, 10.385], [0.009, 3.55, 10.381], [-4.612, 11.554, 10.381], [-3.072, 7.111, 11.808], [-4.644, 9.828, 11.827], [-1.504, 4.389, 11.824], [3.033, 1.858, 11.868], [0.048, 1.698, 11.863], [1.503, 4.512, 11.916], [-7.647, 9.701, 11.912], [-0.01, 7.134, 11.949], [-1.516, 9.742, 11.948], [-1.867, 7.793, 14.088], [-3.265, 10.223, 14.087], [-0.46, 5.366, 14.086], [-4.222, 6.432, 14.114], [-2.839, 4.061, 14.11], [-5.583, 8.814, 14.11], [-4.657, 12.638, 14.087], [0.938, 2.949, 14.085], [-1.439, 1.698, 14.097], [-6.926, 11.206, 14.097], [-7.464, 9.442, 16.187], [0.377, 1.192, 16.207], [-1.0, 3.574, 16.23], [-2.364, 5.936, 16.254], [-3.723, 8.289, 16.256], [-5.085, 10.651, 16.233], [2.771, 2.376, 16.204], [1.38, 4.785, 16.181], [-0.029, 7.222, 16.17], [-6.06, 7.007, 16.173], [-3.269, 10.179, 18.304], [-4.656, 12.576, 18.304], [-1.426, 1.652, 18.3], [-2.812, 4.05, 18.297], [-4.198, 6.447, 18.3], [-5.582, 8.844, 18.305], [-6.966, 11.242, 18.305], [0.881, 2.985, 18.302], [-0.501, 5.385, 18.298], [-1.884, 7.782, 18.3], [-7.391, 9.318, 20.391], [0.456, 1.058, 20.399], [-0.938, 3.478, 20.406], [-2.344, 5.915, 20.411], [-3.753, 8.352, 20.409], [-5.154, 10.771, 20.401], [2.692, 2.511, 20.39], [1.321, 4.889, 20.368], [-0.04, 7.25, 20.353], [-6.018, 6.943, 20.369]]}}, {"contact_face": "(001)", "contact_strains_percent": [-4.2, -5.2], "area_angstrom2": 57.4, "formula": "C63Al24Si63Ti30", "electron_barrier_eV": 0.46, "hole_barrier_eV": 2.45, "interface_energy_J_per_m2": 0.67, "rough_electron_barrier_at_the_opposite_face_eV": 0.75, "k_mesh": [6, 4, 1], "largest_force_eV_per_angstrom": 0.057, "relaxation_settled": true, "thickest_mixed_layer_angstrom": 0.0, "contact_atoms": 54, "contact_atoms_over_3.6_angstrom_from_the_semiconductors": 40, "structure_from_the_learned_potential": {"lattice_angstrom": [[4.615, 2.664, 0.0], [-7.692, 7.993, 0.0], [1.219, 1.523, 37.286]], "species": ["Al", "Al", "Al", "Al", "Al", "Al", "Al", "Al", "Ti", "Ti", "Ti", "Ti", "Ti", "Ti", "Ti", "Si", "Si", "Si", "Si", "Si", "Si", "Si", "C", "C", "C", "C", "C", "C", "C", "Si", "Si", "Si", "Si", "Si", "Si", "Si", "C", "C", "C", "C", "C", "C", "C", "Si", "Si", "Si", "Si", "Si", "Si", "Si", "C", "C", "C", "C", "C", "C", "C", "Si", "Si", "Si", "Si", "Si", "Si", "Si", "C", "C", "C", "C", "C", "C", "C", "Si", "Si", "Si", "Si", "Si", "Si", "Si", "C", "C", "C", "C", "C", "C", "C", "Si", "Si", "Si", "Si", "Si", "Si", "Si", "C", "C", "C", "C", "C", "C", "C", "Si", "Si", "Si", "Si", "Si", "Si", "Si", "C", "C", "C", "C", "C", "C", "C", "Si", "Si", "Si", "Si", "Si", "Si", "Si", "C", "C", "C", "C", "C", "C", "C", "Si", "Si", "Si", "Si", "Si", "Si", "Si", "C", "C", "C", "C", "C", "C", "C", "Ti", "Ti", "Ti", "Ti", "Ti", "Ti", "Ti", "Al", "Al", "Al", "Al", "Al", "Al", "Al", "Al", "Ti", "Ti", "Ti", "Ti", "Ti", "Ti", "Ti", "Ti", "Al", "Al", "Al", "Al", "Al", "Al", "Al", "Al", "Ti", "Ti", "Ti", "Ti", "Ti", "Ti", "Ti", "Ti"], "cartesian_positions_angstrom": [[-0.557, 7.206, -14.562], [-6.505, 6.872, -14.561], [-0.169, 1.195, -14.559], [-2.893, 5.824, -14.554], [2.082, 2.536, -14.553], [-4.251, 8.178, -14.547], [0.753, 4.873, -14.543], [-1.535, 3.499, -14.542], [-4.631, 6.268, -12.355], [-6.112, 8.832, -12.352], [-3.143, 3.68, -12.315], [0.076, 3.431, -12.307], [3.01, 3.666, -12.258], [-1.482, 6.118, -12.249], [-3.085, 8.891, -12.216], [-3.076, 7.096, -10.357], [3.064, 1.788, -10.357], [-1.533, 4.419, -10.35], [1.519, 4.461, -10.349], [0.008, 1.764, -10.346], [-0.007, 7.123, -10.345], [-6.145, 7.113, -10.346], [-3.078, 8.886, -9.772], [-1.535, 6.209, -9.769], [3.067, 3.566, -9.769], [0.004, 3.543, -9.761], [-3.086, 3.566, -9.761], [-4.616, 6.226, -9.757], [-6.15, 8.881, -9.757], [-3.077, 8.884, -7.871], [-1.538, 6.215, -7.868], [3.074, 3.557, -7.867], [0.002, 3.55, -7.861], [-3.079, 3.558, -7.86], [-4.614, 6.221, -7.858], [-6.151, 8.882, -7.858], [-3.078, 10.66, -7.262], [-1.538, 7.993, -7.262], [0.0, 5.328, -7.258], [-1.54, 2.667, -7.259], [-3.076, 5.332, -7.256], [-4.613, 7.996, -7.256], [1.54, 2.665, -7.256], [-4.613, 7.995, -5.348], [-3.075, 5.33, -5.347], [-1.538, 7.993, -5.35], [-1.538, 2.665, -5.348], [0.001, 5.329, -5.348], [0.0, 0.0, -5.35], [1.54, 2.665, -5.348], [1.539, 0.888, -4.728], [-4.615, 6.217, -4.728], [-3.075, 8.882, -4.728], [-3.076, 3.553, -4.727], [-1.537, 6.217, -4.727], [3.077, 3.553, -4.728], [0.001, 3.552, -4.727], [1.538, 0.888, -2.831], [-4.615, 6.217, -2.831], [-3.077, 8.882, -2.831], [-3.077, 3.553, -2.831], [-1.538, 6.217, -2.831], [3.077, 3.553, -2.831], [0.0, 3.553, -2.831], [0.0, 1.776, -2.204], [-6.153, 7.105, -2.204], [-4.615, 9.77, -2.204], [0.0, 7.105, -2.204], [-3.077, 7.105, -2.204], [1.538, 4.441, -2.204], [-1.538, 4.441, -2.204], [0.0, 1.776, -0.317], [-6.153, 7.105, -0.317], [-4.615, 9.77, -0.317], [0.0, 7.105, -0.317], [-3.077, 7.105, -0.317], [1.538, 4.441, -0.317], [-1.538, 4.441, -0.317], [-4.615, 7.993, 0.307], [-3.077, 5.329, 0.307], [-1.538, 7.993, 0.307], [-1.538, 2.664, 0.307], [0.0, 5.329, 0.307], [0.0, 0.0, 0.307], [1.538, 2.664, 0.307], [-4.615, 7.993, 2.2], [-3.077, 5.329, 2.2], [-1.538, 7.993, 2.2], [-1.538, 2.664, 2.2], [0.0, 5.329, 2.2], [0.0, 0.0, 2.2], [1.538, 2.664, 2.2], [0.0, 1.776, 2.831], [-6.153, 7.105, 2.831], [-4.615, 9.77, 2.831], [0.0, 7.105, 2.831], [-3.077, 7.105, 2.831], [1.538, 4.441, 2.831], [-1.538, 4.441, 2.831], [-0.0, 1.774, 4.713], [-6.154, 7.103, 4.713], [-4.615, 9.768, 4.713], [-0.0, 7.104, 4.713], [-3.077, 7.103, 4.713], [1.538, 4.439, 4.713], [-1.539, 4.439, 4.712], [1.538, 0.886, 5.349], [-4.615, 6.215, 5.35], [-3.077, 8.879, 5.35], [-3.077, 3.551, 5.349], [-1.538, 6.215, 5.348], [3.076, 3.551, 5.349], [0.0, 3.551, 5.348], [-0.0, 3.55, 7.219], [-1.539, 6.215, 7.22], [-3.078, 3.551, 7.22], [3.077, 3.548, 7.221], [-3.076, 8.878, 7.222], [1.538, 0.886, 7.221], [-4.616, 6.216, 7.222], [-3.077, 5.328, 7.853], [-0.001, 5.325, 7.853], [1.537, 2.662, 7.855], [-1.538, 2.662, 7.851], [-4.615, 7.993, 7.857], [-7.69, 7.99, 7.856], [-1.538, 7.989, 7.856], [-1.544, 2.652, 9.721], [-3.087, 5.33, 9.724], [0.014, 5.331, 9.725], [1.546, 2.671, 9.728], [-7.684, 7.977, 9.73], [-1.526, 7.986, 9.731], [-4.619, 8.003, 9.733], [-3.076, 3.55, 10.392], [3.079, 3.552, 10.396], [-4.609, 6.214, 10.399], [-3.074, 8.884, 10.407], [-6.147, 8.877, 10.409], [-1.539, 6.217, 10.41], [0.001, 3.547, 10.41], [-1.528, 4.459, 11.798], [0.046, 1.731, 11.836], [-3.109, 7.191, 11.877], [-6.081, 6.99, 11.943], [3.019, 1.881, 11.971], [0.036, 7.036, 11.993], [1.522, 4.464, 11.998], [-0.31, 5.066, 14.126], [-2.648, 3.706, 14.134], [1.064, 2.698, 14.144], [-1.665, 7.43, 14.158], [-1.295, 1.375, 14.152], [-5.286, 8.357, 14.174], [-3.979, 6.037, 14.167], [-3.018, 9.734, 14.176], [-3.468, 7.842, 16.323], [2.874, 2.184, 16.292], [1.512, 4.538, 16.263], [0.151, 6.897, 16.273], [-5.818, 6.583, 16.308], [0.53, 0.916, 16.325], [-0.804, 3.223, 16.302], [-2.133, 5.525, 16.308], [-3.969, 6.044, 18.451], [-5.312, 8.381, 18.457], [1.032, 2.722, 18.447], [-0.315, 5.047, 18.44], [-1.662, 7.376, 18.451], [-3.013, 9.71, 18.457], [-1.287, 1.384, 18.447], [-2.629, 3.712, 18.44], [-3.481, 7.864, 20.612], [2.846, 2.235, 20.612], [1.486, 4.583, 20.597], [0.145, 6.906, 20.58], [-5.803, 6.554, 20.583], [0.556, 0.869, 20.58], [-0.781, 3.181, 20.581], [-2.124, 5.507, 20.598]]}, "structure_relaxed_in_r2scan": {"lattice_angstrom": [[4.615, 2.664, 0.0], [-7.692, 7.993, 0.0], [1.215, 1.543, 37.162]], "species": ["Al", "Al", "Al", "Al", "Al", "Al", "Al", "Al", "Ti", "Ti", "Ti", "Ti", "Ti", "Ti", "Ti", "Si", "Si", "Si", "Si", "Si", "Si", "Si", "C", "C", "C", "C", "C", "C", "C", "Si", "Si", "Si", "Si", "Si", "Si", "Si", "C", "C", "C", "C", "C", "C", "C", "Si", "Si", "Si", "Si", "Si", "Si", "Si", "C", "C", "C", "C", "C", "C", "C", "Si", "Si", "Si", "Si", "Si", "Si", "Si", "C", "C", "C", "C", "C", "C", "C", "Si", "Si", "Si", "Si", "Si", "Si", "Si", "C", "C", "C", "C", "C", "C", "C", "Si", "Si", "Si", "Si", "Si", "Si", "Si", "C", "C", "C", "C", "C", "C", "C", "Si", "Si", "Si", "Si", "Si", "Si", "Si", "C", "C", "C", "C", "C", "C", "C", "Si", "Si", "Si", "Si", "Si", "Si", "Si", "C", "C", "C", "C", "C", "C", "C", "Si", "Si", "Si", "Si", "Si", "Si", "Si", "C", "C", "C", "C", "C", "C", "C", "Ti", "Ti", "Ti", "Ti", "Ti", "Ti", "Ti", "Al", "Al", "Al", "Al", "Al", "Al", "Al", "Al", "Ti", "Ti", "Ti", "Ti", "Ti", "Ti", "Ti", "Ti", "Al", "Al", "Al", "Al", "Al", "Al", "Al", "Al", "Ti", "Ti", "Ti", "Ti", "Ti", "Ti", "Ti", "Ti"], "cartesian_positions_angstrom": [[-0.563, 7.196, -14.538], [-6.504, 6.851, -14.555], [-0.165, 1.161, -14.53], [-2.889, 5.811, -14.529], [2.094, 2.512, -14.522], [-4.248, 8.156, -14.545], [0.755, 4.859, -14.512], [-1.529, 3.474, -14.512], [-4.624, 6.257, -12.333], [-6.12, 8.834, -12.327], [-3.126, 3.657, -12.282], [0.062, 3.449, -12.273], [3.011, 3.68, -12.241], [-1.476, 6.111, -12.236], [-3.094, 8.904, -12.22], [-3.08, 7.089, -10.387], [3.053, 1.794, -10.383], [-1.53, 4.412, -10.364], [1.515, 4.47, -10.363], [0.015, 1.762, -10.363], [-0.003, 7.13, -10.366], [-6.138, 7.115, -10.372], [-3.079, 8.886, -9.776], [-1.533, 6.208, -9.76], [3.066, 3.569, -9.755], [0.006, 3.54, -9.738], [-3.087, 3.569, -9.737], [-4.617, 6.226, -9.736], [-6.15, 8.879, -9.735], [-3.078, 8.884, -7.888], [-1.537, 6.216, -7.878], [3.074, 3.558, -7.875], [0.002, 3.55, -7.864], [-3.08, 3.56, -7.864], [-4.615, 6.222, -7.864], [-6.151, 8.882, -7.863], [-3.079, 10.659, -7.25], [-1.541, 7.995, -7.252], [-0.001, 5.33, -7.244], [-1.54, 2.667, -7.242], [-3.076, 5.334, -7.242], [-4.612, 7.998, -7.243], [1.54, 2.666, -7.241], [-4.614, 7.995, -5.352], [-3.076, 5.331, -5.351], [-1.54, 7.994, -5.356], [-1.539, 2.666, -5.351], [-0.001, 5.33, -5.352], [-0.001, -0.0, -5.355], [1.539, 2.665, -5.35], [1.538, 0.888, -4.717], [-4.616, 6.218, -4.718], [-3.076, 8.882, -4.717], [-3.078, 3.554, -4.716], [-1.538, 6.219, -4.717], [3.077, 3.554, -4.716], [-0.0, 3.553, -4.716], [1.538, 0.888, -2.831], [-4.615, 6.217, -2.831], [-3.077, 8.882, -2.831], [-3.077, 3.553, -2.831], [-1.538, 6.217, -2.831], [3.077, 3.553, -2.831], [0.0, 3.553, -2.831], [0.0, 1.776, -2.204], [-6.153, 7.105, -2.204], [-4.615, 9.77, -2.204], [0.0, 7.105, -2.204], [-3.077, 7.105, -2.204], [1.538, 4.441, -2.204], [-1.538, 4.441, -2.204], [0.0, 1.776, -0.317], [-6.153, 7.105, -0.317], [-4.615, 9.77, -0.317], [0.0, 7.105, -0.317], [-3.077, 7.105, -0.317], [1.538, 4.441, -0.317], [-1.538, 4.441, -0.317], [-4.615, 7.993, 0.307], [-3.077, 5.329, 0.307], [-1.538, 7.993, 0.307], [-1.538, 2.664, 0.307], [0.0, 5.329, 0.307], [0.0, 0.0, 0.307], [1.538, 2.664, 0.307], [-4.615, 7.993, 2.2], [-3.077, 5.329, 2.2], [-1.538, 7.993, 2.2], [-1.538, 2.664, 2.2], [0.0, 5.329, 2.2], [0.0, 0.0, 2.2], [1.538, 2.664, 2.2], [0.0, 1.776, 2.831], [-6.153, 7.105, 2.831], [-4.615, 9.77, 2.831], [0.0, 7.105, 2.831], [-3.077, 7.105, 2.831], [1.538, 4.441, 2.831], [-1.538, 4.441, 2.831], [0.0, 1.775, 4.72], [-6.153, 7.104, 4.72], [-4.615, 9.769, 4.72], [0.001, 7.104, 4.72], [-3.076, 7.105, 4.72], [1.539, 4.44, 4.72], [-1.538, 4.44, 4.72], [1.539, 0.887, 5.349], [-4.614, 6.216, 5.349], [-3.076, 8.881, 5.349], [-3.076, 3.551, 5.349], [-1.538, 6.216, 5.348], [3.077, 3.552, 5.35], [0.0, 3.551, 5.349], [0.0, 3.55, 7.239], [-1.537, 6.215, 7.238], [-3.075, 3.55, 7.239], [3.078, 3.552, 7.239], [-3.076, 8.88, 7.238], [1.54, 0.886, 7.239], [-4.613, 6.214, 7.238], [-3.074, 5.326, 7.862], [0.001, 5.326, 7.856], [1.539, 2.663, 7.856], [-1.538, 2.663, 7.863], [-4.613, 7.99, 7.857], [-7.691, 7.993, 7.859], [-1.537, 7.992, 7.857], [-1.542, 2.657, 9.756], [-3.081, 5.326, 9.753], [0.008, 5.327, 9.744], [1.541, 2.669, 9.745], [-7.689, 7.984, 9.748], [-1.53, 7.986, 9.745], [-4.617, 7.997, 9.746], [-3.078, 3.546, 10.389], [3.075, 3.552, 10.386], [-4.61, 6.209, 10.384], [-3.076, 8.886, 10.38], [-6.145, 8.875, 10.38], [-1.535, 6.218, 10.383], [0.006, 3.55, 10.385], [-1.536, 4.457, 11.805], [0.042, 1.72, 11.821], [-3.112, 7.178, 11.839], [-6.101, 7.022, 11.87], [3.039, 1.849, 11.893], [0.03, 7.057, 11.918], [1.529, 4.458, 11.928], [-0.299, 5.072, 14.085], [-2.648, 3.7, 14.11], [1.063, 2.715, 14.084], [-1.658, 7.426, 14.084], [-1.306, 1.395, 14.107], [-5.28, 8.361, 14.086], [-3.965, 6.024, 14.102], [-3.018, 9.754, 14.092], [-3.449, 7.801, 16.225], [2.892, 2.152, 16.197], [1.516, 4.534, 16.189], [0.135, 6.924, 16.188], [-5.844, 6.624, 16.203], [0.509, 0.951, 16.244], [-0.81, 3.233, 16.281], [-2.124, 5.506, 16.271], [-3.972, 6.046, 18.361], [-5.313, 8.382, 18.353], [1.034, 2.723, 18.364], [-0.313, 5.053, 18.371], [-1.664, 7.381, 18.36], [-3.015, 9.71, 18.354], [-1.289, 1.383, 18.365], [-2.633, 3.714, 18.372], [-3.475, 7.861, 20.516], [2.842, 2.246, 20.515], [1.473, 4.609, 20.511], [0.128, 6.941, 20.489], [-5.812, 6.571, 20.456], [0.561, 0.859, 20.461], [-0.768, 3.16, 20.494], [-2.112, 5.494, 20.513]]}}], "notes_on_the_results": {"notes": ["the search could add or remove atoms at the chemical potentials given, as if from a reservoir, and the interface energy includes what that gained; had the two crystals been their only source, with pure elements left over, the same cells would give 1.08 J/m², or less if those elements reacted in turn"]}, "run_times": ["structure search with the learned potential PET-MAD, 5 runs (77 to 230 atoms): 566 to 1,724 s each on 16 vCPUs (AMD EPYC, Intel Xeon).", "r²SCAN relaxation in our DFT code, 2 runs (180 to 230 atoms): 237 to 440 s each on 16 vCPUs (AMD EPYC).", "r²SCAN single point in our DFT code (230 atoms): 807 s on 16 vCPUs (AMD EPYC).", "r²SCAN single point in our DFT code (180 atoms): 156 s on 16 vCPUs (AMD EPYC)."]}